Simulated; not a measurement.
{"formula": "HgHfS2", "space_group": "P3m1", "property": "Bader charges", "method": {"name": "r²SCAN+rVV10, with Bader's analysis of the density", "program": "our DFT code", "known_error": "In our tests on over 100 crystals, our DFT code's and VASP's mean charges of an element differed by 0.01 e in the median, and by about 0.3 e at most, in perchlorates, where our DFT code's match a calculation with all the electrons."}, "notes": ["A Bader charge is not an oxidation state: in a salt it's usually smaller, and in an alloy it also counts how the atoms share the space.", "Our own script averages the atoms' charges, and gives any maximum of the density on a bond between two like atoms of a non-metal or metalloid to those atoms.", "The values leave out spin–orbit coupling.", "The remaining notes are on the crystal's structure and ground state.", "Another structure of this formula, one from Alexandria in space group P2, lies 9 meV per atom below the crystal."], "caution": "The crystal's structure or ground state is in some doubt; see the notes after the results.", "structure": {"cell": {"a": 3.593, "c": 9.106}, "sites": [["Hg", "1a", 0, 0, 0], ["Hf", "1b", "1/3", "2/3", 0.4783], ["S", "1a", 0, 0, 0.6383], ["S", "1c", "2/3", "1/3", 0.3181]], "relaxed_in": "r²SCAN+rVV10", "starting_structure": "a calculated one from the Alexandria database"}, "values": {"mean_charges_e": {"Hg": 0.05, "Hf": 2.21, "S": -1.13}, "mean_basin_volumes_Å3": {"Hg": 35.8, "Hf": 11.9, "S": 27.1}}, "ground_state": {"method": "r²SCAN+rVV10", "program": "our DFT code", "energy_above_hull_meV_per_atom": 58, "magnetic_order": "none"}, "notes_on_the_results": {"notes": ["The remaining notes are on the crystal's structure and ground state.", "The crystal's strongest bonds, judged by their lengths, formed layers before its relaxation, and now form a three-dimensional network.", "In r²SCAN+rVV10, a gap as narrow as this crystal's is often half the real one, or less."]}, "run_times": {"this_property": ["Our DFT code, r²SCAN+rVV10 single point with Bader charges (4 atoms, 432 k-points): 20 s on 4 vCPUs (Intel Xeon)."]}}